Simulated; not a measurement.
{"formula": "Mn3GeBr8", "space_group": "R-3m", "property": "relaxed structure and formation energy", "method": {"name": "r²SCAN+U+rVV10 (U = 1.7 eV on Mn)", "program": "dft", "known_error": "On oxides and halides with a U in our tests, it missed measured formation enthalpies by 0.03 eV per atom and volumes by 2% on average. Its competing phases and elements may have used any of our builds. Put on one zero, their energies agreed within 0.13 meV per atom in nine of ten, but about one magnetic run in fifty ended in another state."}, "notes": ["A learned potential took the relaxation's first steps, and DFT finished it. No distortion of lower symmetry was looked for, except any that an order of spins or orbitals brings, so the crystal may be unstable against one.", "The hull is built from a list of measured and predicted phases of these elements, in the same method. Most of those were relaxed by a learned potential and then loosely by DFT, which in a few left the potential's cell as it was.", "The energies of the metals with a U, and of O₂, F₂ and Cl₂, each have a shift that is fitted to measured formation enthalpies.", "A label such as Br1 counts that element's sites, in the structure's order.", "Its gap is called direct or indirect in the zone of the magnetic cell, which is twice as large as the crystal's primitive cell and folds its bands.", "In our tests on five chlorides and bromides, the gap in r²SCAN with a U was up to 1.5 eV too narrow.", "r²SCAN+U+rVV10 can choose the wrong magnetic order, or give one to a crystal that really has none."], "structure": {"cell": {"a": 7.806, "c": 18.801}, "sites": [["Mn", "9d", 0.5, 0, 0.5], ["Ge", "3b", 0, 0, 0.5], ["Br", "6c", 0, 0, 0.2469], ["Br", "18h", 0.1615, 0.8385, 0.0848]], "relaxed_in": "r²SCAN+U+rVV10 (U = 1.7 eV on Mn)", "before_relaxation": {"source": "a calculated one from the Alexandria database", "space_group": "C2/m", "cell": {"a": 13.641, "b": 7.875, "c": 8.298, "beta": 124.01}, "sites": [["Mn", "2a", 0, 0, 0], ["Mn", "4e", 0.25, 0.25, 0], ["Ge", "2b", 0, 0.5, 0], ["Br", "4i", 0.2409, 0, 0.2177], ["Br", "4i", 0.2514, 0, 0.7775], ["Br", "8j", 0.0106, 0.2406, 0.7773]]}}, "values": {"formation_energy_eV_per_atom": -1.078, "energy_above_hull_meV_per_atom": 7, "band_gap_eV": 3.23, "gap_is_direct": false, "least_direct_gap_eV": 3.35, "density_g_per_cm3": 4.4, "volume_Å3_per_atom": 27.56, "magnetic_order": "antiferromagnetic", "kind_of_order_is_decided_in_this_method": true, "net_moment_μB_per_formula_unit": 0.0, "dimensions_of_bonding": 2, "is_polar": false, "nearest_neighbours_Å": {"Mn–Br": 2.7, "Ge–Br": 2.79}, "neighbours": {"Mn": "6 Br (4 at 2.70 and 2 at 2.71 Å) [MnBr₆ octahedron]", "Ge": "6 Br at 2.79 Å [GeBr₆ octahedron]", "Br1": "3 Mn at 2.71 Å", "Br2": "2 Mn at 2.70 Å and 1 Ge at 2.79 Å"}, "shortest_distances_of_other_pairs_Å": {"Mn–Mn": 3.9, "Mn–Ge": 3.9}, "lowest_mixture_of_other_formulas": [{"formula": "MnBr2", "space_group": "P-3m1", "share_of_atoms": 0.75, "formation_energy_eV_per_atom": -1.259, "structure_is_from": "the Materials Project"}, {"formula": "GeBr2", "space_group": "P2_1/c", "share_of_atoms": 0.25, "formation_energy_eV_per_atom": -0.563, "structure_is_from": "the Materials Project"}], "energy_above_that_mixture_meV_per_atom": 7}, "notes_on_the_results": {"notes": ["The crystal's relaxation began in space group C2/m with 12 atoms in the primitive cell, and ended within 0.03 Å of the higher symmetry of space group R-3m.", "Through its 6 Br, Mn shares edges with 4 Mn and 2 Ge. Through its 6 Br, Ge shares edges with 6 Mn.", "The strongest bonds, judged by their lengths, form layers, and the shortest contact between those is Br–Br at 3.87 Å.", "The formation energy is relative to Mn's fitted energy, diamond Ge and solid Br₂.", "No other structure of this formula was found to lie lower.", "Occupations of the d shells' natural orbitals, out of 1 for each spin, with U = 1.7 eV on Mn: Mn, majority 1.00 × 5 and minority 0.10 × 2, 0.03, 0.02 × 2."]}, "run_times": {"relaxation_and_ground_state": ["The learned potential PET-OMat, first guess at the structure, which DFT may not use (12 atoms): 12 s on 4 vCPUs (AMD EPYC).", "r²SCAN+U+rVV10 single point, 5 runs (12 atoms, spin-polarised): from 11 s (3×3×3 k-mesh, light settings) to 20 s (3×3×3 k-mesh) on 4 vCPUs (Intel Xeon), summing to 72 s.", "r²SCAN+U+rVV10 single point, 11 runs (spin-polarised, light settings): from 5 s (24 atoms, 18 k-points) to 19 s (24 atoms, 48 k-points) on 16 vCPUs, summing to 2.0 min.", "r²SCAN+U+rVV10 relaxation, 7 runs (spin-polarised): from 7 s (12 atoms, 3×3×3 k-mesh, 2 steps) to 27 s (12 atoms, 3×3×3 k-mesh, 7 steps) on 16 vCPUs, summing to 1.7 min.", "r²SCAN+U+rVV10 single point with band energies, 2 runs (24 atoms, 64 k-points, spin-polarised): 25 s (bands at 38 k-points) and 30 s (bands at 50 k-points) on 16 vCPUs (AMD EPYC).", "Together these used 80 vCPU-minutes."]}}